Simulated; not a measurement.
{"formula": "LaMg6Ga2", "space_group": "P4/mmm", "property": "Bader charges", "method": {"name": "r²SCAN, with Bader's analysis of the density", "program": "our DFT code", "known_error": "In our tests on over 100 crystals, our DFT code's and VASP's mean charges of an element differed by 0.01 e in the median, and by about 0.3 e at most, in perchlorates, where our DFT code's match a calculation with all the electrons."}, "notes": ["Sites are numbered by element in the order of the structure's list, and are given only where an element's atoms differ by 0.05 e or more.", "A Bader charge is not an oxidation state: in a salt it's usually smaller, and in an alloy it also counts how the atoms share the space.", "Our own script averages the atoms' charges, and gives any maximum of the density on a bond between two like atoms of a non-metal or metalloid to those atoms.", "Electrons between the atoms, as in an electride, count as an atom's unless the density has a maximum there."], "values": {"mean_charges_e": {"La": 1.39, "Mg": 0.56, "Ga": -2.38}, "charges_of_unlike_sites_e": {"Mg1": -0.6, "Mg2": -0.46, "Mg3": 1.11}, "mean_basin_volumes_Å3": {"La": 25.5, "Mg": 16.9, "Ga": 39.0}}, "structure": {"cell": {"a": 4.447, "c": 10.361}, "sites": [["La", "1a", 0, 0, 0], ["Mg", "1b", 0, 0, 0.5], ["Mg", "1d", 0.5, 0.5, 0.5], ["Mg", "4i", 0, 0.5, 0.2784], ["Ga", "2h", 0.5, 0.5, 0.1192]], "relaxed_in": "r²SCAN", "starting_structure": "a calculated one from the Alexandria database"}, "ground_state": {"method": "r²SCAN", "program": "our DFT code", "energy_above_hull_meV_per_atom": 4, "magnetic_order": "none"}, "run_times": {"this_property": ["Our DFT code, r²SCAN single point with Bader charges (9 atoms, 432 k-points): 23 s on 4 vCPUs (AMD EPYC)."]}}